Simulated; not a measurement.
{"formula": "SrAuZnGe2", "space_group": "I-4m2", "property": "plasma frequency and Fermi velocity", "method": {"name": "r²SCAN", "program": "The DFT code and BoltzTraP2 26.3.1", "known_error": "In our tests on 28 metals, its plasma frequencies missed the measured ones by 13% in the median and were mostly too high, most of all in the magnets Fe and FeSn, at 1.7 and 2.6 times the measured."}, "notes": ["BoltzTraP2 interpolated the bands from 180 irreducible k-points. The sums over the Fermi surface are at 300 K, without spin–orbit coupling. The plasma frequency is Drude's, unscreened. All electrons are taken to have one mean free path λ, which isn't calculated. Correlations that make electrons heavier are left out."], "values": {"plasma_frequency_eV": 4.95, "rms_fermi_velocity_1e5_m_per_s": 9.16, "resistivity_times_mean_free_path_1e-16_ohm_m2": 18.9, "lowest_plasma_frequency_eV": 4.62, "highest_plasma_frequency_eV": 5.11, "resistivity_times_mean_free_path_along_best_axis_1e-16_ohm_m2": 18.0, "resistivity_times_mean_free_path_along_worst_axis_1e-16_ohm_m2": 21.1}, "structure": {"cell": {"a": 4.386, "c": 10.762}, "sites": [["Sr", "2a", 0, 0, 0], ["Au", "2c", 0, 0.5, 0.25], ["Zn", "2d", 0, 0.5, 0.75], ["Ge", "4e", 0, 0, 0.3833]], "relaxed_in": "r²SCAN", "starting_structure": "a calculated one from the Alexandria database"}, "ground_state": {"method": "r²SCAN", "program": "dft", "energy_above_hull_meV_per_atom": 13, "magnetic_order": "none"}, "notes_on_the_results": {"notes": ["The plasma frequency is 5.11 eV in the ab plane and 4.62 along c, with a root mean square of 4.95. On their own k-mesh, these sums have 0.23 states per eV and atom at the Fermi level.", "The resistivity times λ is 18.0 × 10⁻¹⁶ Ω m² in the ab plane and 21.1 along c, with a harmonic mean of 18.9."]}, "run_times": {"this_property": ["r²SCAN single point with band energies, 3 runs (5 atoms, 512 k-points): from 19 s (bands at 89 k-points) to 33 s (bands at 320 k-points) on 4 vCPUs (AMD EPYC), summing to 79 s.", "BoltzTraP2, band interpolation and Boltzmann transport, 2 runs (5 atoms, 3 bands): 7 s (89 irreducible k-points) and 8 s (180 irreducible k-points) on 4 vCPUs (AMD EPYC).", "Together these used 6.3 vCPU-minutes."]}}